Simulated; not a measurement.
{"material": "amorphous SiO₂/largely crystalline HfO₂ with an oxide layer of 75% Al and 25% Ca", "family": "dipole layers between amorphous silica and largely crystalline hafnia", "design": {"dopant": "Ca", "codopant": "Al", "share": 75}, "added_cations_1e14_per_cm2": {"Al": 5.44, "Ca": 1.81}, "method": "Learned potentials made this structure. NEP89 quenched the two films, and PET-MAD relaxed them, and then, with every mass set to 25 u, melted the middle of the stack at 5000 K, held it at 3200 K for 4.5 ps, cooled it to 1400 K in 9 ps and then to 100 K, and relaxed it. r²SCAN at 500 eV (PAW, Γ point, dipole correction) then relaxed it for up to 12 steps, towards 0.12 eV/Å. Atoms tagged 0 stayed where the potentials put them, and those tagged 2 moved as one body. The undoped stacks' and crystalline oxides' values were calculated beforehand in the DFT code, with the same PAW files. A threshold shift is the vacuum step of a blank, which is the same stack with a layer of HfO₂, less this stack's.", "check_against_measurements": "This method missed its check: for six elements, differences between mean shifts were 0.32 V off, where 0.25 was allowed and predicting no change gives 0.44. That supports a large change's direction, and not its size. The other quantities are unchecked. Measured with Al alone, in other stacks: +40 mV for each 10¹⁴/cm² (Suarez-Segovia et al., IEEE Electron Device Letters), and +0.12 V for 0.56 nm of its oxide (Zheng et al., IEEE Transactions on Electron Devices, 2022). No measured shift was compared for Ca.", "limits": "There is no silicon channel, gate metal or fixed charge, and the layer was put at the interface by hand. The potentials have no explicit long-range electrostatics. PET-MAD's energies favour large dipoles more than r²SCAN's do, so it probably exaggerates differences between layers. The slab's free faces can set its gap. The melt's height is fixed by an assumed volume for each oxide, which the added thickness mostly repeats.", "note": "This is one small glass. Its step scatters from glass to glass by 0.6 to 1.2 V, depending on the layer, so only the mean of many is a prediction. A state's shares are as the DFT code divides it among the atoms, and another division would give other shares.", "zero_of_the_shifts": "The blank only adds HfO₂ to HfO₂, which should shift nothing, yet its vacuum step lies 0.26 ± 0.05 V from that of the stack with no layer, for an unknown cause. So the zero of these shifts is unsure by about that much, and those from the blank were mostly more negative than the measured ones. This layer's mean shift is negative from the blank and positive from the stack with no layer, so the calculation doesn't show which way it moves a threshold.", "threshold_shift_of_all_cells_V": {"mean": -0.211, "standard_error": 0.076, "cells": 126, "mean_from_the_stack_with_no_layer": 0.06}, "r2SCAN": {"vacuum_step_hafnia_less_silica_eV": -1.932, "slab_gap_eV": 3.976, "highest_filled_state_shares": {"O": 0.94, "Si": 0.05, "Hf": 0.0, "Al": 0.0, "Ca": 0.02}, "lowest_empty_state_shares": {"O": 0.41, "Si": 0.0, "Hf": 0.59, "Al": 0.0, "Ca": 0.0}, "threshold_shift_V": 0.637, "largest_force_left_eV_per_angstrom": 2.676, "dopants": {"Al": {"effective_coordination_number": 3.88, "oxygen_bond_angstrom": 1.772, "share_of_its_oxygens_on_Si": 0.5, "share_of_its_oxygens_on_Hf": 0.45}, "Ca": {"effective_coordination_number": 5.18, "oxygen_bond_angstrom": 2.296, "share_of_its_oxygens_on_Si": 0.55, "share_of_its_oxygens_on_Hf": 0.45}}, "Si_O_Si_bridges": 41, "oxygens_on_one_Si": 14, "O_O_bonds": 0}, "structure_from_the_learned_potentials": {"cell_angstrom": [10.5, 10.5, 28.0], "elements": "O O Si O O O O Si O O O Si O O O Si O Si Si O O O O O O O Si O Si Si O O O Si O O Si O Si O Si O O O O Si O O Si O Si O O O O Si O O Si O O Si Si O O Si Si O Si Si O O O O Hf O O O O O O O O O Hf Hf O Hf Hf O O Hf O Hf O O O Hf O Hf Hf O O O O O O Hf Hf O O O Hf Hf O O Hf O Hf O O Hf O O O Hf O O O O Hf Hf O Hf O O O Hf O O O O Hf Hf Al Ca Al O O O O O Al O O O Al O Al Ca O O Al", "tags": "1000100110000110010010110010011010101111100110011111001110000100111100112212111222122212111221121121212122212211121212112222122111122211211121211111111111111111111", "positions_angstrom": [[6.273, 8.442, 9.862], [10.329, 9.98, 5.269], [3.38, 1.358, 5.972], [6.757, 5.049, 8.166], [0.751, 9.223, 9.708], [6.169, 8.656, 5.468], [4.841, 9.188, 7.651], [3.733, 2.222, 12.767], [5.3, 7.856, 12.24], [3.032, 5.545, 5.043], [8.821, 7.913, 5.345], [7.364, 7.682, 6.012], [7.902, 3.769, 6.197], [8.562, 7.417, 10.278], [9.808, 3.917, 10.695], [0.332, 0.782, 6.087], [10.494, 8.426, 7.377], [5.127, 2.446, 9.892], [10.331, 9.633, 8.466], [9.469, 2.91, 8.193], [1.039, 2.524, 9.856], [4.723, 3.605, 8.793], [5.452, 5.947, 10.289], [5.475, 1.033, 9.202], [10.488, 4.592, 6.489], [1.016, 7.548, 5.078], [9.886, 2.445, 9.684], [3.54, 8.05, 5.706], [9.413, 3.357, 6.632], [5.12, 7.541, 10.629], [10.21, 6.807, 12.395], [0.295, 0.471, 7.69], [8.972, 1.445, 10.449], [10.304, 8.426, 5.747], [4.236, 2.335, 11.224], [1.853, 0.997, 5.651], [1.587, 10.443, 12.974], [8.416, 8.708, 12.72], [2.352, 4.975, 12.96], [6.438, 3.426, 10.374], [0.923, 4.103, 10.336], [9.912, 2.078, 5.765], [6.963, 6.157, 5.708], [7.76, 6.107, 12.437], [0.992, 4.995, 9.012], [3.625, 4.202, 5.81], [1.872, 6.428, 7.209], [2.355, 1.345, 12.709], [7.749, 8.338, 9.151], [3.208, 10.32, 9.553], [5.829, 4.678, 9.403], [0.938, 4.906, 13.804], [3.558, 1.579, 7.579], [3.666, 2.724, 5.12], [2.937, 6.465, 13.18], [4.254, 0.196, 8.442], [0.005, 0.275, 13.156], [4.324, 0.111, 5.505], [2.386, 6.914, 5.725], [5.187, 4.408, 6.177], [7.48, 7.823, 7.611], [8.736, 7.346, 11.894], [4.714, 9.126, 6.049], [2.556, 3.998, 7.033], [2.068, 9.119, 12.124], [0.037, 6.27, 13.923], [7.726, 5.546, 13.973], [1.949, 4.665, 11.411], [6.7, 4.818, 6.554], [1.29, 4.928, 7.445], [9.14, 5.935, 14.696], [8.735, 9.613, 8.905], [6.367, 5.694, 22.892], [1.117, 8.448, 21.132], [2.862, 3.225, 17.837], [1.109, 5.72, 20.94], [4.552, 4.525, 17.343], [7.991, 10.033, 17.699], [2.907, 4.63, 19.333], [4.621, 8.449, 21.12], [4.62, 0.474, 20.935], [6.368, 0.443, 22.888], [2.651, 7.062, 18.386], [2.865, 5.695, 22.886], [9.87, 9.567, 21.429], [8.116, 1.73, 22.525], [1.266, 1.936, 17.311], [8.116, 6.979, 22.522], [1.162, 0.472, 18.83], [1.171, 9.575, 17.215], [2.844, 1.839, 19.274], [4.617, 1.732, 22.518], [4.616, 3.198, 21.129], [4.61, 0.673, 18.852], [4.453, 2.062, 17.339], [9.867, 8.132, 22.957], [6.455, 7.066, 19.155], [9.965, 3.271, 17.528], [6.365, 8.135, 22.944], [4.67, 5.956, 18.773], [4.617, 6.984, 22.513], [10.059, 7.045, 18.411], [6.365, 2.884, 22.953], [8.084, 4.271, 17.326], [1.113, 3.195, 21.129], [9.864, 5.69, 22.892], [8.123, 8.444, 21.131], [3.139, 8.595, 17.126], [9.862, 4.314, 21.422], [9.864, 2.882, 22.95], [6.335, 4.571, 19.206], [6.589, 1.743, 18.809], [8.134, 5.905, 18.688], [2.864, 4.316, 21.422], [4.685, 9.872, 17.275], [2.87, 8.134, 22.943], [6.399, 8.607, 17.787], [9.87, 0.442, 22.901], [9.566, 8.832, 17.288], [4.845, 7.363, 17.288], [2.864, 2.884, 22.949], [2.87, 9.567, 21.418], [8.123, 0.468, 20.944], [4.618, 5.719, 20.936], [6.119, 9.536, 14.816], [1.115, 1.731, 22.521], [2.872, 0.443, 22.886], [9.562, 1.736, 18.713], [3.594, 8.036, 15.145], [6.673, 2.073, 15.821], [6.195, 3.227, 17.515], [6.367, 4.316, 21.423], [8.114, 3.191, 21.129], [1.114, 6.981, 22.521], [9.827, 4.602, 19.269], [7.71, 3.905, 13.907], [8.114, 5.719, 20.94], [1.091, 5.879, 18.862], [4.883, 1.516, 13.65], [2.901, 9.797, 19.173], [1.112, 0.472, 20.94], [9.994, 9.759, 19.251], [6.374, 9.567, 21.418], [5.374, 7.829, 14.171], [2.366, 9.002, 10.303], [8.072, 2.86, 11.811], [8.107, 0.712, 19.067], [0.835, 7.423, 14.701], [6.467, 6.254, 14.7], [7.857, 1.035, 13.812], [3.601, 7.772, 10.218], [1.165, 4.488, 17.385], [8.982, 10.015, 13.73], [9.611, 2.501, 15.717], [3.326, 3.706, 13.371], [9.431, 9.638, 15.432], [6.152, 0.781, 14.586], [7.991, 7.452, 17.198], [8.111, 2.5, 14.892], [0.613, 0.702, 15.499], [2.06, 9.861, 14.42], [6.173, 9.783, 19.392], [2.272, 8.043, 13.885]]}, "structure_after_r2SCAN": {"cell_angstrom": [10.5, 10.5, 28.0], "elements": "O O Si O O O O Si O O O Si O O O Si O Si Si O O O O O O O Si O Si Si O O O Si O O Si O Si O Si O O O O Si O O Si O Si O O O O Si O O Si O O Si Si O O Si Si O Si Si O O O O Hf O O O O O O O O O Hf Hf O Hf Hf O O Hf O Hf O O O Hf O Hf Hf O O O O O O Hf Hf O O O Hf Hf O O Hf O Hf O O Hf O O O Hf O O O O Hf Hf O Hf O O O Hf O O O O Hf Hf Al Ca Al O O O O O Al O O O Al O Al Ca O O Al", "tags": "1000100110000110010010110010011010101111100110011111001110000100111100112212111222122212111221121121212122212211121212112222122111122211211121211111111111111111111", "positions_angstrom": [[6.387, 8.392, 9.937], [10.329, 9.98, 5.269], [3.38, 1.358, 5.972], [6.757, 5.049, 8.166], [0.843, 9.225, 9.664], [6.169, 8.656, 5.468], [4.841, 9.188, 7.651], [3.957, 1.949, 12.648], [5.499, 7.76, 12.338], [3.032, 5.545, 5.043], [8.821, 7.913, 5.345], [7.364, 7.682, 6.012], [7.902, 3.769, 6.197], [8.736, 7.331, 10.046], [10.101, 3.535, 10.681], [0.332, 0.782, 6.087], [10.494, 8.426, 7.377], [5.256, 2.398, 9.761], [10.331, 9.633, 8.466], [9.469, 2.91, 8.193], [1.245, 2.327, 9.413], [4.723, 3.605, 8.793], [5.519, 5.884, 10.356], [5.603, 1.016, 9.017], [10.488, 4.592, 6.489], [1.016, 7.548, 5.078], [10.102, 2.189, 9.489], [3.54, 8.05, 5.706], [9.413, 3.357, 6.632], [5.252, 7.487, 10.725], [10.42, 6.6, 12.011], [0.295, 0.471, 7.69], [9.257, 1.142, 10.262], [10.304, 8.426, 5.747], [4.519, 2.16, 11.156], [1.853, 0.997, 5.651], [1.823, 10.274, 12.988], [8.724, 8.65, 12.453], [2.584, 4.544, 12.677], [6.575, 3.36, 10.227], [1.136, 3.803, 10.138], [9.912, 2.078, 5.765], [6.963, 6.157, 5.708], [7.91, 6.151, 12.209], [1.031, 4.955, 9.025], [3.625, 4.202, 5.81], [1.872, 6.428, 7.209], [2.575, 1.118, 12.491], [7.802, 8.311, 9.112], [3.33, 10.329, 9.581], [5.86, 4.656, 9.405], [1.14, 4.676, 13.47], [3.558, 1.579, 7.579], [3.666, 2.724, 5.12], [3.24, 5.991, 12.613], [4.3, 0.196, 8.397], [0.27, 0.161, 12.928], [4.324, 0.111, 5.505], [2.386, 6.914, 5.725], [5.187, 4.408, 6.177], [7.48, 7.823, 7.611], [8.961, 7.269, 11.638], [4.714, 9.126, 6.049], [2.556, 3.998, 7.033], [2.254, 8.932, 12.121], [0.287, 6.087, 13.53], [7.942, 5.457, 13.665], [2.306, 4.052, 11.175], [6.7, 4.818, 6.554], [1.29, 4.928, 7.445], [9.409, 5.802, 14.344], [8.74, 9.611, 8.867], [6.365, 6.271, 22.357], [1.115, 9.025, 20.597], [2.902, 3.733, 17.308], [1.107, 6.297, 20.405], [4.585, 4.988, 16.78], [8.01, 10.544, 17.229], [2.941, 5.222, 18.775], [4.619, 9.027, 20.585], [4.618, 1.052, 20.4], [6.366, 1.021, 22.353], [2.721, 7.555, 17.529], [2.863, 6.272, 22.351], [9.868, 10.145, 20.894], [8.114, 2.308, 21.99], [1.326, 2.442, 16.801], [8.114, 7.557, 21.987], [1.209, 1.019, 18.348], [1.185, 10.07, 16.846], [2.872, 2.436, 18.779], [4.615, 2.31, 21.984], [4.614, 3.775, 20.594], [4.538, 1.103, 18.317], [4.485, 2.52, 16.832], [9.865, 8.71, 22.422], [6.359, 7.591, 18.568], [10.0, 3.779, 17.024], [6.363, 8.712, 22.409], [4.663, 6.503, 18.095], [4.615, 7.562, 21.978], [10.101, 7.569, 18.028], [6.363, 3.462, 22.418], [8.116, 4.692, 16.824], [1.111, 3.772, 20.594], [9.862, 6.268, 22.357], [8.121, 9.022, 20.596], [3.038, 9.045, 16.041], [9.86, 4.892, 20.887], [9.862, 3.46, 22.414], [6.342, 5.101, 18.639], [6.637, 2.264, 18.329], [8.103, 6.367, 18.186], [2.862, 4.893, 20.887], [4.467, 10.274, 16.686], [2.868, 8.711, 22.408], [6.416, 9.127, 17.17], [9.868, 1.019, 22.366], [9.625, 9.294, 17.005], [5.093, 7.704, 16.342], [2.863, 3.461, 22.414], [2.868, 10.144, 20.883], [8.121, 1.046, 20.409], [4.616, 6.297, 20.401], [6.458, 9.53, 14.92], [1.113, 2.308, 21.986], [2.87, 1.02, 22.351], [9.61, 2.289, 18.24], [3.733, 8.04, 14.357], [6.796, 2.213, 15.48], [6.237, 3.663, 17.007], [6.365, 4.893, 20.888], [8.112, 3.768, 20.594], [1.112, 7.559, 21.986], [9.854, 5.136, 18.73], [7.864, 3.85, 13.421], [8.113, 6.296, 20.405], [1.176, 6.417, 18.294], [5.05, 1.178, 13.51], [2.875, 10.417, 18.83], [1.111, 1.05, 20.405], [9.971, 10.354, 18.793], [6.372, 10.144, 20.883], [5.723, 7.738, 14.302], [2.474, 8.981, 10.21], [8.202, 2.543, 11.523], [8.16, 1.267, 18.555], [1.212, 7.27, 14.133], [6.736, 6.039, 14.56], [8.029, 1.003, 13.534], [3.744, 7.782, 10.281], [1.184, 5.004, 16.85], [9.199, 10.01, 13.405], [9.671, 2.784, 15.307], [3.531, 3.387, 13.336], [9.603, 9.819, 15.089], [6.395, 0.737, 14.471], [8.044, 7.898, 16.764], [8.201, 2.546, 14.519], [0.643, 1.118, 15.119], [2.296, 10.043, 14.544], [6.077, 10.271, 18.806], [2.627, 7.521, 13.104]]}, "run_times": ["melt and quench of 2 cells with the learned potential PET-MAD, 64 runs (163 atoms): 1,989 to 5,285 s each on 4 vCPUs (AMD EPYC, Intel Xeon).", "r²SCAN relaxation, 127 runs (163 atoms): 100 to 832 s each on 16 vCPUs (AMD EPYC, Intel Xeon).", "HSE06 single point, 4 runs (163 atoms): 403 to 799 s each on 16 vCPUs (AMD EPYC, Intel Xeon)."]}